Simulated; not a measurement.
{"formula": "BeO", "space_group": "P6_3/m", "property": "orbital make-up of the electronic states", "method": {"name": "r²SCAN, with Löwdin's projections of the states", "program": "our DFT code", "known_error": "In our tests on 61 crystals, our DFT code and VASP agreed within 0.05 eV on a centre and 1 point on a share nine times in ten, but another choice of orbitals often changes a share by 10 to 60% of itself, and typically moves a centre by 0.1 eV, or by 0.3 for an early metal's d and 0.7 for a metal's p."}, "notes": ["Our DFT code projects the states on free atoms' orbitals, made orthogonal by Löwdin's method, and our own script averages over energy, so counts and shares are approximate.", "A shell's centre is the mean energy of the middle 80% of its filled states, over all its element's atoms, and its marks are the means around their 10% and 90% points. Its count includes its share of the bonds, so a formally empty shell has one too.", "What a shell has below the lowest energy that is counted, as in the 2s bands of N, O and F, is left out, so its count can be short.", "Energies are from the valence-band top, and states are counted down to −12 eV. A shell may have gaps between its marks, so its centre is a mean and needn't be a level. Weight in a distant band can pull a mark far out, and the centre too.", "The shares of the highest filled and the lowest empty state are means over any states that are degenerate with them. Those within 0.3 eV can differ, since a flatter band nearby can outweigh that state.", "The remaining notes are on the crystal's structure and ground state.", "The gap in r²SCAN is typically 20 to 30% too narrow, by our tests."], "caution": "Some of these results are doubtful; see the notes after them.", "structure": {"cell": {"a": 6.389, "c": 2.746}, "sites": [["Be", "6h", 0.0667, 0.4051, 0.25], ["O", "6h", 0.0907, 0.6866, 0.25]], "relaxed_in": "r²SCAN", "starting_structure": "a calculated one from the Alexandria database"}, "values": {"filled_shells": {"O 2p": {"electrons_per_atom": 5.0, "centre_eV": -2.3, "lower_mark_eV": -4.8, "upper_mark_eV": -0.4}}, "shares_within_0.3_eV_of_the_valence_band_top_percent": {"O 2p": 96, "the rest": 4}, "shares_within_0.3_eV_of_the_conduction_band_bottom_percent": {"O 2p": 4, "the rest": 96}, "shares_of_the_highest_filled_state_percent": {"O 2p": 96, "the rest": 4}, "shares_of_the_lowest_empty_state_percent": {"O 2p": 2, "the rest": 98}}, "ground_state": {"method": "r²SCAN", "program": "our DFT code", "energy_above_hull_meV_per_atom": 72, "magnetic_order": "none"}, "notes_on_the_results": {"notes": ["The rest of the states lies in shells that aren't named, such as most elements' outer s, or in no orbital, as between the atoms. At the conduction-band bottom it is so large that the named shells are a poor description.", "The remaining notes are on the crystal's structure and ground state.", "The crystal lies 72 meV per atom above another structure of this formula, a measured one (COD 9008861) in space group P6_3mc."]}, "run_times": {"this_property": ["Our DFT code, r²SCAN single point with density of states (12 atoms, 225 k-points, 2,000-point k-mesh for the density of states): 8 s on 16 vCPUs (AMD EPYC)."]}}